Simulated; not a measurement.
{"material": "amorphous SiO₂/largely crystalline HfO₂ with an oxide layer of 75% Eu and 25% La", "family": "dipole layers between amorphous silica and largely crystalline hafnia", "design": {"dopant": "Eu", "codopant": "La", "share": 25}, "added_cations_1e14_per_cm2": {"Eu": 5.44, "La": 1.81}, "method": "Learned potentials made this structure. NEP89 quenched the two films, and PET-MAD relaxed them, and then, with every mass set to 25 u, melted the middle of the stack at 5000 K, held it at 3200 K for 4.5 ps, cooled it to 1400 K in 9 ps and then to 100 K, and relaxed it. r²SCAN in VASP at 420 eV (PAW, Γ point, dipole correction) then relaxed it for up to 12 steps, towards 0.12 eV/Å. Atoms tagged 0 stayed where the potentials put them, and those tagged 2 moved as one body. A threshold shift is the vacuum step of a blank, which is the same stack with a layer of HfO₂, less this stack's. The learned potential is poor for open 4f shells, so it melted Y in place of Eu, and only the DFT relaxation tells the two apart. There Eu is trivalent, with its 4f electrons held in the core, so their levels are left out of the gap. Our DFT code has no PAW file of Eu, Gd or Yb with 4f in the core, so VASP calculated these cells. The undoped ones are our DFT code's.", "check_against_measurements": "This method missed its check: for six elements, differences between mean shifts were 0.32 V off, where 0.25 was allowed and predicting no change gives 0.44. That supports a large change's direction, and not its size. The other quantities are unchecked. No measured shift was compared for Eu.", "limits": "There is no silicon channel, gate metal or fixed charge, and the layer was put at the interface by hand. The potentials have no explicit long-range electrostatics. PET-MAD's energies favour large dipoles more than r²SCAN's do, so it probably exaggerates differences between layers. The slab's free faces can set its gap. The melt's height is fixed by an assumed volume for each oxide, which the added thickness mostly repeats.", "note": "This is one small glass. Its step scatters from glass to glass by 0.6 to 1.2 V, depending on the layer, so only the mean of many is a prediction. A state's shares are of its weight inside VASP's PAW spheres, and another division would give other shares.", "zero_of_the_shifts": "The blank only adds HfO₂ to HfO₂, which should shift nothing, yet its vacuum step lies 0.26 ± 0.05 V from that of the stack with no layer, for an unknown cause. So the zero of these shifts is unsure by about that much, and those from the blank were mostly more negative than the measured ones.", "threshold_shift_of_all_cells_V": {"mean": -0.453, "standard_error": 0.068, "cells": 128, "mean_from_the_stack_with_no_layer": -0.188}, "r2SCAN": {"vacuum_step_hafnia_less_silica_eV": -0.613, "slab_gap_eV": 3.546, "highest_filled_state_shares": {"Si": 0.0, "O": 0.94, "Hf": 0.06, "Eu": 0.0, "La": 0.0}, "lowest_empty_state_shares": {"Si": 0.0, "O": 0.0, "Hf": 0.0, "Eu": 0.0, "La": 0.99}, "threshold_shift_V": -1.081, "largest_force_left_eV_per_angstrom": 0.629, "dopants": {"Eu": {"effective_coordination_number": 5.19, "oxygen_bond_angstrom": 2.291, "share_of_its_oxygens_on_Si": 0.54, "share_of_its_oxygens_on_Hf": 0.58}, "La": {"effective_coordination_number": 4.96, "oxygen_bond_angstrom": 2.415, "share_of_its_oxygens_on_Si": 0.82, "share_of_its_oxygens_on_Hf": 0.36}}, "Si_O_Si_bridges": 39, "oxygens_on_one_Si": 19, "O_O_bonds": 0}, "structure_from_the_learned_potentials": {"cell_angstrom": [10.5, 10.5, 30.0], "elements": "Si O O O O O Si O O O O O Si Si O Si O O O Si O O O Si O Si Si Si O O Si Si O Si Si Si O O O Si Si O Si O O Si O O O O O Si O Si O O O O Si O Si O Si O O O O O O O O O O O O O O O Hf Hf O O O O O Hf Hf Hf Hf O O O O O O O Hf O Hf Hf O Hf O Hf Hf O O O O O Hf O O O O O O Hf O O O Hf O O Hf Hf O Hf O O Hf O Hf Hf O Hf O O O O O O Hf Hf Eu O Eu O O Eu La Eu O Eu O La O O O O O O Eu O", "tags": "11011111001111111000010010000111011000100000100000101010101000101110011111122212122121211121221121222221222111211212211212111112221221221112221111111111111111111111", "positions_angstrom": [[10.128, 2.79, 11.564], [1.588, 5.992, 13.551], [5.498, 1.942, 8.034], [5.222, 7.6, 12.008], [9.164, 2.231, 12.713], [3.621, 8.093, 10.001], [2.554, 6.957, 9.631], [0.754, 0.032, 13.964], [8.62, 5.064, 6.935], [3.021, 6.167, 8.241], [2.482, 10.496, 11.893], [8.546, 1.793, 15.483], [5.011, 8.529, 10.762], [3.893, 0.749, 11.533], [7.096, 3.981, 14.444], [4.344, 1.719, 17.177], [7.617, 5.413, 12.16], [2.45, 4.68, 6.032], [6.457, 4.384, 8.263], [3.416, 8.642, 6.496], [3.221, 0.674, 7.674], [8.238, 5.902, 9.54], [1.993, 8.897, 7.291], [6.089, 3.212, 7.212], [6.604, 6.596, 14.355], [8.752, 9.887, 7.557], [2.376, 6.126, 6.726], [6.188, 8.374, 8.046], [5.011, 3.895, 6.209], [3.726, 1.638, 10.155], [7.276, 6.538, 18.307], [7.325, 7.715, 15.492], [9.232, 0.253, 6.257], [8.788, 5.485, 11.024], [1.057, 6.642, 12.149], [0.744, 7.982, 7.818], [3.233, 3.182, 8.027], [9.786, 8.64, 7.729], [1.088, 7.606, 9.349], [7.53, 5.58, 8.05], [8.826, 3.444, 6.836], [0.48, 1.343, 7.874], [0.002, 1.269, 6.315], [3.533, 9.895, 5.465], [2.199, 6.137, 11.039], [3.462, 3.5, 6.428], [7.404, 2.807, 6.364], [4.726, 8.61, 7.429], [8.807, 0.345, 8.876], [3.287, 2.171, 5.521], [5.218, 2.9, 16.492], [3.953, 1.818, 8.576], [2.816, 9.155, 14.235], [2.821, 0.724, 6.068], [1.077, 3.095, 12.256], [9.991, 2.781, 5.908], [6.758, 7.648, 17.178], [9.069, 2.975, 8.378], [6.619, 5.187, 13.436], [6.768, 6.92, 7.628], [9.789, 1.638, 8.935], [0.836, 6.633, 6.888], [1.776, 9.651, 13.074], [7.237, 9.408, 7.383], [4.97, 10.093, 11.247], [10.414, 1.723, 10.385], [9.507, 4.075, 10.826], [3.229, 7.18, 5.814], [1.272, 0.677, 5.554], [10.011, 6.416, 11.681], [4.337, 1.787, 12.689], [6.177, 8.489, 9.643], [0.471, 8.755, 19.493], [0.872, 3.44, 19.885], [9.062, 1.711, 20.869], [10.096, 5.337, 24.486], [2.039, 5.343, 24.525], [7.607, 3.595, 22.717], [5.604, 9.577, 17.264], [0.891, 0.087, 24.106], [9.435, 3.347, 18.13], [10.134, 3.586, 22.528], [2.04, 8.836, 24.525], [6.129, 6.37, 19.445], [4.841, 5.349, 24.467], [3.447, 0.048, 19.704], [3.472, 8.842, 22.99], [8.864, 3.506, 20.046], [2.199, 4.793, 19.385], [3.309, 8.858, 20.827], [4.842, 1.848, 24.468], [1.507, 0.744, 19.681], [10.133, 7.089, 22.529], [4.882, 7.094, 22.508], [3.881, 1.784, 20.787], [7.212, 0.096, 17.071], [8.724, 5.344, 23.013], [10.411, 4.303, 15.143], [8.724, 1.845, 23.012], [0.892, 7.089, 24.107], [7.609, 7.096, 22.717], [6.132, 0.097, 24.1], [4.841, 8.846, 24.464], [1.777, 4.883, 15.634], [0.893, 3.588, 24.107], [2.353, 0.089, 22.707], [4.881, 3.592, 22.512], [7.084, 5.143, 17.496], [0.388, 9.19, 16.612], [3.726, 5.263, 20.842], [6.134, 3.596, 24.1], [8.949, 5.348, 20.872], [8.912, 8.914, 20.902], [7.281, 5.346, 24.53], [9.691, 0.657, 18.475], [2.356, 3.592, 22.71], [10.096, 8.845, 24.485], [0.788, 2.21, 18.227], [6.87, 3.345, 19.925], [2.043, 1.838, 24.525], [0.968, 6.348, 19.461], [6.134, 7.096, 24.097], [5.188, 8.917, 19.145], [3.364, 6.667, 18.571], [4.507, 7.302, 20.175], [9.826, 7.16, 20.372], [2.744, 1.715, 17.448], [3.473, 1.841, 22.993], [7.284, 1.848, 24.535], [7.605, 0.098, 22.718], [5.014, 3.408, 20.462], [7.281, 8.848, 24.531], [3.472, 5.344, 22.992], [10.14, 10.482, 20.345], [2.353, 7.092, 22.706], [8.723, 8.847, 23.011], [1.194, 6.742, 16.435], [4.519, 0.509, 16.021], [8.624, 6.582, 15.68], [4.88, 0.095, 22.512], [10.101, 1.838, 24.481], [10.132, 0.085, 22.526], [1.591, 7.886, 18.062], [9.175, 0.145, 16.586], [2.161, 0.005, 15.979], [2.918, 9.414, 17.83], [4.898, 5.013, 17.252], [4.013, 3.813, 18.788], [8.458, 8.988, 15.268], [10.336, 7.722, 15.048], [6.434, 1.712, 14.658], [0.168, 2.274, 14.267], [0.438, 1.383, 16.339], [3.159, 3.691, 12.769], [5.06, 4.91, 13.057], [4.296, 7.29, 14.008], [8.74, 6.95, 18.722], [5.87, 8.708, 15.331], [1.698, 4.133, 17.497], [4.94, 0.902, 18.465], [2.362, 3.198, 14.646], [3.705, 5.627, 15.618], [8.582, 4.239, 16.182], [1.047, 8.274, 12.51]]}, "structure_after_r2SCAN": {"cell_angstrom": [10.5, 10.5, 30.0], "elements": "Si O O O O O Si O O O O O Si Si O Si O O O Si O O O Si O Si Si Si O O Si Si O Si Si Si O O O Si Si O Si O O Si O O O O O Si O Si O O O O Si O Si O Si O O O O O O O O O O O O O O O Hf Hf O O O O O Hf Hf Hf Hf O O O O O O O Hf O Hf Hf O Hf O Hf Hf O O O O O Hf O O O O O O Hf O O O Hf O O Hf Hf O Hf O O Hf O Hf Hf O Hf O O O O O O Hf Hf Eu O Eu O O Eu La Eu O Eu O La O O O O O O Eu O", "tags": "11011111001111111000010010000111011000100000100000101010101000101110011111122212122121211121221121222221222111211212211212111112221221221112221111111111111111111111", "positions_angstrom": [[10.101, 2.804, 11.566], [1.59, 6.001, 13.533], [5.498, 1.942, 8.034], [5.246, 7.667, 12.045], [9.15, 2.226, 12.722], [3.636, 8.064, 10.016], [2.568, 6.938, 9.633], [0.765, -0.093, 13.942], [8.62, 5.064, 6.935], [3.021, 6.167, 8.241], [2.47, 10.58, 11.858], [8.522, 1.6, 15.554], [5.025, 8.538, 10.759], [3.906, 0.777, 11.513], [7.119, 3.951, 14.42], [4.524, 1.664, 17.146], [7.648, 5.422, 12.148], [2.45, 4.68, 6.032], [6.457, 4.384, 8.263], [3.416, 8.642, 6.496], [3.221, 0.674, 7.674], [8.243, 5.916, 9.526], [1.993, 8.897, 7.291], [6.089, 3.212, 7.212], [6.708, 6.573, 14.358], [8.752, 9.887, 7.557], [2.376, 6.126, 6.726], [6.188, 8.374, 8.046], [5.011, 3.895, 6.209], [3.722, 1.695, 10.155], [7.44, 6.454, 18.411], [7.399, 7.597, 15.578], [9.232, 0.253, 6.257], [8.798, 5.493, 11.006], [1.085, 6.629, 12.116], [0.744, 7.982, 7.818], [3.233, 3.182, 8.027], [9.786, 8.64, 7.729], [1.106, 7.599, 9.345], [7.53, 5.58, 8.05], [8.826, 3.444, 6.836], [0.48, 1.343, 7.874], [0.002, 1.269, 6.315], [3.533, 9.895, 5.465], [2.212, 6.07, 11.007], [3.462, 3.5, 6.428], [7.404, 2.807, 6.364], [4.726, 8.61, 7.429], [8.807, 0.345, 8.876], [3.287, 2.171, 5.521], [5.39, 2.857, 16.46], [3.953, 1.818, 8.576], [2.926, 9.149, 14.09], [2.821, 0.724, 6.068], [1.053, 3.135, 12.226], [9.991, 2.781, 5.908], [6.747, 7.413, 17.225], [9.069, 2.975, 8.378], [6.672, 5.186, 13.432], [6.768, 6.92, 7.628], [9.789, 1.638, 8.935], [0.836, 6.633, 6.888], [1.813, 9.624, 12.994], [7.237, 9.408, 7.383], [4.955, 10.119, 11.166], [10.38, 1.73, 10.394], [9.461, 4.061, 10.801], [3.229, 7.18, 5.814], [1.272, 0.677, 5.554], [10.038, 6.397, 11.655], [4.42, 1.804, 12.653], [6.192, 8.485, 9.641], [0.692, 8.638, 19.526], [1.18, 3.273, 19.905], [9.309, 1.599, 20.89], [10.36, 5.229, 24.488], [2.303, 5.234, 24.528], [7.872, 3.486, 22.72], [5.75, 9.486, 17.359], [1.155, -0.021, 24.108], [9.653, 3.23, 18.223], [10.398, 3.478, 22.531], [2.305, 8.728, 24.528], [6.329, 6.327, 19.588], [5.105, 5.24, 24.469], [3.683, -0.071, 19.761], [3.736, 8.733, 22.993], [9.026, 3.386, 20.101], [2.392, 4.69, 19.408], [3.498, 8.741, 20.879], [5.107, 1.74, 24.471], [1.757, 0.605, 19.683], [10.397, 6.98, 22.532], [5.146, 6.985, 22.511], [4.111, 1.669, 20.808], [7.501, -0.296, 17.455], [8.988, 5.236, 23.016], [10.514, 4.264, 15.223], [8.988, 1.736, 23.015], [1.156, 6.981, 24.11], [7.874, 6.988, 22.72], [6.396, -0.012, 24.103], [5.105, 8.738, 24.467], [1.91, 4.764, 15.699], [1.157, 3.48, 24.11], [2.617, -0.02, 22.71], [5.145, 3.484, 22.515], [7.3, 4.996, 17.711], [0.516, 9.074, 16.656], [3.928, 5.161, 20.862], [6.398, 3.487, 24.102], [9.185, 5.244, 20.871], [9.168, 8.818, 20.935], [7.545, 5.238, 24.532], [9.949, 0.562, 18.514], [2.62, 3.484, 22.713], [10.361, 8.736, 24.487], [0.991, 2.089, 18.259], [7.058, 3.22, 20.022], [2.307, 1.73, 24.527], [1.13, 6.222, 19.44], [6.398, 6.988, 24.1], [5.302, 8.845, 19.218], [3.547, 6.568, 18.615], [4.676, 7.192, 20.243], [10.034, 7.063, 20.387], [2.915, 1.668, 17.367], [3.737, 1.733, 22.996], [7.548, 1.74, 24.538], [7.87, -0.01, 22.721], [5.189, 3.306, 20.468], [7.545, 8.739, 24.533], [3.736, 5.235, 22.995], [10.377, 10.372, 20.365], [2.617, 6.983, 22.708], [8.988, 8.739, 23.014], [1.379, 6.641, 16.463], [4.769, 0.458, 15.998], [8.669, 6.424, 15.774], [5.144, -0.014, 22.514], [10.365, 1.73, 24.484], [10.396, -0.024, 22.528], [1.769, 7.792, 18.09], [9.308, -0.004, 16.67], [2.313, -0.091, 15.96], [3.109, 9.293, 17.821], [5.069, 5.014, 17.258], [4.205, 3.73, 18.798], [8.545, 8.85, 15.388], [10.408, 7.545, 15.09], [6.469, 1.706, 14.467], [0.257, 2.198, 14.259], [0.539, 1.301, 16.353], [3.181, 3.779, 12.682], [5.116, 4.965, 13.028], [4.401, 7.28, 14.076], [8.876, 6.99, 18.779], [5.964, 8.622, 15.434], [1.894, 4.063, 17.522], [5.085, 0.821, 18.442], [2.46, 3.153, 14.594], [3.79, 5.582, 15.604], [8.639, 4.015, 16.269], [1.141, 8.267, 12.351]]}, "run_times": ["melt and quench of 2 cells with the learned potential PET-MAD, 64 runs (164 atoms): 1,841 to 7,386 s each on 4 vCPUs (AMD EPYC, Intel Xeon).", "r²SCAN relaxation in VASP, 128 runs (164 atoms): 1,684 to 7,032 s each on 16 vCPUs (AMD EPYC, Intel Xeon).", "HSE06 single point in VASP, 4 runs (164 atoms): 1,469 to 5,395 s each on 16 vCPUs (AMD EPYC, Intel Xeon)."]}